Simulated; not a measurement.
{"property": "migration barrier, by several methods", "host": "InGaZnO4", "host_structure": "ordered crystalline", "defect": "interstitial Na", "charge": 1, "unpaired_electrons": 0, "definition": "The highest point of the lowest path that was found on which the guest can travel without end in at least one direction, counted from the defect's lowest form (a form is a relaxed local minimum), at a fixed charge and spin. As for diffusion in equilibrium, the path needn't pass through that form, though a guest that starts there has to get out of it first. The guest may take a host atom's site while that atom stays beside it (within 3.3 Å for the lowest form, unless the path has a lower one, and about 4.6 Å on the way, or 0.3 Å more in the larger cell). It leaves out the energy to form the defect, and any trapping at others. That path is r²SCAN's, for travel along [0 1 0]. Only this charge was tried. It needn't be the stable one at a given Fermi level.", "in_every_method": "The structures are r²SCAN's, in fixed supercells on the host's r²SCAN lattice, and the other methods' values are at those. A method shares the doubts of those that it builds on. There is no zero-point, thermal or spin–orbit term, and the two functionals have no added dispersion term. The values are for supercells with no spin polarisation, and a state with opposite moments on two parts of the defect can be lower. A charged cell has a uniform background, and no correction, which would nearly cancel in a barrier.", "check_against_measurements": "The only measured barriers of interstitials in oxides were of H, Li and He in TiO₂, SnO₂ and In₂O₃. The methods agreed far better with each other than with those. The search can miss a lower form or path, which no later method would mend, and a measured barrier can include trapping or be along a harder direction.", "methods": [{"method": "r²SCAN", "program": "dft", "how": "Plane-wave PAW DFT, on the host's r²SCAN lattice, with the supercell fixed and all atoms free. Forms were relaxed from many starts and joined by climbing-image elastic bands, in r²SCAN at 420 eV, in 84 sites with one mean-value k-point. The search then went on from its low forms and hops in 252 sites with one mean-value k-point. In all it took 127 relaxations and 91 bands in r²SCAN. r²SCAN's barrier is from single points on the deciding structures, at 520 eV with 2×2×2 k-points. Those runs were made earlier, and aren't among the times below.", "known_error": "It missed 5 measured barriers in oxides by 0.42 eV on average (at worst 1.16 too low).", "barrier_eV": 0.79}, {"method": "HSE06", "program": "dft", "how": "r²SCAN's value, plus the change from r²SCAN to HSE06 in self-consistent single points, in 84 sites at 520 eV with one mean-value k-point.", "known_error": "It missed 5 measured barriers in oxides by 0.44 eV on average (at worst 1.17 too low).", "barrier_eV": 0.73}, {"method": "RPA+ on r²SCAN's orbitals", "program": "dft", "how": "r²SCAN's value, plus the change from r²SCAN to exact exchange with random-phase correlation and a local short-range correction, evaluated once on r²SCAN's orbitals. That is for the whole cell of 84 sites at 500 eV, without the cores' correlation, at the one k-point (½, ½, 0).", "known_error": "It missed 5 measured barriers in oxides by 0.47 eV on average (at worst 1.16 too low). Another k-point moved its change by up to 0.24 eV in a test with a small gap, and by 0.03 or less in four others.", "barrier_eV": 0.79, "each_run_with_its_scf": ["22.3 minutes on 32 vCPUs, with 23 GiB", "21.0 minutes on 32 vCPUs, with 23 GiB"]}, {"method": "RPA+ on HSE06's orbitals", "program": "dft", "how": "HSE06's value, plus the change from HSE06 to exact exchange with random-phase correlation and a local short-range correction, evaluated once on HSE06's orbitals. That is for the whole cell of 84 sites at 500 eV, without the cores' correlation, at the one k-point (½, ½, 0).", "known_error": "It missed 5 measured barriers in oxides by 0.47 eV on average (at worst 1.16 too low). Other k-points moved its change by up to 0.05 eV in five hops in Si and Ge.", "barrier_eV": 0.78, "each_run_with_its_scf": ["30.2 minutes on 32 vCPUs, with 36 GiB", "26.4 minutes on 32 vCPUs, with 36 GiB"]}, {"method": "CCSD(T) embedded in RPA+", "program": "dft", "how": "The value in RPA+ on HSE06's orbitals, plus the change when coupled cluster with singles, doubles and perturbative triples replaces it for a region around the defect, in the same cell and at the same k-point. It keeps about 8 to 11 virtual natural orbitals for each occupied one, with an MP2 correction for more. The rest of the crystal stays in RPA+.", "known_error": "It missed 5 measured barriers in oxides by 0.46 eV on average (at worst 1.13 too low). A larger region or more virtual orbitals moved it by up to 0.03 eV in five simple closed-shell hops.", "why_null": "It wasn't run, since a region of whole shells, with all the nearest neighbours of the atoms that change, would have over about 48 occupied orbitals, the limit that was set for these machines' memory.", "barrier_eV": null}], "structures": {"about": "r²SCAN's places in the smaller cell, in Å, of the atoms near the change, at the minimum and then at the saddle, where like atoms are paired by nearness. The saddle needn't lie beside the minimum, so the arrows needn't show a single hop, and an atom's periodic image may be nearer to the guest than the place that is shown.", "unit_cell_ang": [[5.758, 0.0, 0.0], [0.0, 3.296, 0.0], [-2.003, 0.0, 8.598]], "supercell_ang": [[3.755, 0.0, 8.598], [-5.758, 9.887, 0.0], [-5.758, -9.887, 0.0]], "atoms": ["Na 0.00 0.00 0.00 → -2.11 0.00 -0.55", "In -1.92 0.00 -2.04 → -1.69 0.00 -2.95", "O 0.06 0.00 -3.05 → 0.33 0.00 -3.22", "O -1.88 0.00 1.36 → -2.02 0.00 1.48", "O -2.86 -1.66 -3.00 → -2.89 -1.67 -3.00", "O -2.86 1.66 -3.00 → -2.89 1.68 -3.00", "O -3.79 0.00 -0.85 → -4.17 0.00 -0.67", "O -0.90 -1.67 -0.94 → -0.84 -1.65 -0.98", "O -0.90 1.67 -0.94 → -0.84 1.65 -0.98", "O -1.73 0.00 -5.33 → -1.73 0.00 -5.08", "O 2.00 0.00 -0.81 → 1.97 0.00 -0.91", "O 1.04 -1.60 1.31 → 1.08 -1.60 1.35", "O 1.04 1.60 1.30 → 1.08 1.61 1.35", "Zn -1.02 -1.82 1.15 → -0.91 -1.69 1.07", "Zn -1.02 1.83 1.15 → -0.91 1.70 1.07", "Ga 2.12 0.00 1.22 → 1.96 0.00 0.94", "Ga -3.75 0.00 1.09 → -3.97 0.00 1.27", "In 1.04 -1.70 -2.05 → 1.03 -1.68 -1.98", "In 1.04 1.70 -2.05 → 1.03 1.69 -1.98", "Ga 0.13 0.00 -5.00 → 0.18 0.00 -5.21", "Zn -2.81 -1.65 -4.97 → -2.85 -1.72 -5.06", "Zn -2.81 1.66 -4.97 → -2.85 1.72 -5.06", "In -4.75 -1.65 -1.96 → -4.78 -1.63 -1.91", "In -4.75 1.65 -1.96 → -4.78 1.64 -1.91"]}, "run_times": ["r²SCAN single point, in the DFT code, 2 runs (85 atoms): 11 to 12 s each on 16 vCPUs (AMD EPYC).", "HSE06 single point, in the DFT code, 2 runs (85 atoms): 50 to 53 s each on 16 vCPUs (AMD EPYC).", "RPA+ single point on r²SCAN's orbitals, in the DFT code, 2 runs (85 atoms): 1,260 to 1,341 s each on 32 vCPUs (AMD EPYC).", "RPA+ single point on HSE06's orbitals, in the DFT code, 2 runs (85 atoms): 1,583 to 1,811 s each on 32 vCPUs (AMD EPYC)."]}